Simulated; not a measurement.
{"step": "Si–H + H′₂ → Si–H′ + HH′", "site": "a dangling bond on Si, backed by three C", "place": "0.8 Å into the 4H-SiC from interface 1, 4H-SiC(11-20) under SiO₂", "stack": "SiO₂ on 4H-SiC(11-20)", "series": ["a molecule that takes the H off one passivated site (at H162, a dangling bond on Si, backed by three C) in a stack of SiO₂ on 4H-SiC(11-20), by the molecule"], "model": "The clean cell has 247 atoms and is 10.7 × 10.1 Å in the plane. It repeats 15 Å of 4H-SiC and 11 Å of amorphous SiO₂, with no vacuum. In the plane the 4H-SiC has r²SCAN's lattice constant (a = 3.078 Å). The film is one small, fully bonded network of about 2.2 g/cm³, which stands in for the glass. Interface 1 has seven Si–O, four C–Si and three C–O bonds to the film. Interface 2 has seven Si–O, five C–Si and two C–O bonds to the film. The cell is one of 48 networks that were annealed by switching bonds under a model of springs, with four H atoms on chosen sorts of site. The learned potential PET-MAD relaxed the lowest, and r²SCAN chose among eight for a low energy, a clean gap, a small field in the channel and a usual density. The cell was aged until 47 anneals and pushes with PET-MAD proposed nothing that r²SCAN put 0.01 eV lower. r²SCAN then relaxed its atoms and its period. A real interface has many local structures, and this is only one.", "method": "Plane-wave PAW DFT in our DFT code, with waves that fade out about a cutoff of 510 eV and end at 561, the one k-point (¼, ¼, ¼) and 0.01 eV of Gaussian smearing. A model of springs sketched routes for this step, with its possible partners and the sides from which they meet. PET-MAD and another learned potential followed those, and proposed 2 routes. The meta-GGA r²SCAN took a single point at each one's top, and relaxed the ends of each, with all atoms free in a fixed lattice. It ran a climbing-image nudged elastic band of five inner images on 1 of them. The screened hybrid HSE06 then relaxed that route's ends and band again. The values in the double range-separated hybrid HISS are single points on HSE06's structures. The values in r²SCAN+rVV10 and the GGA RPBE are single points on r²SCAN's structures. The periodic images of each stage's fitted dipole are removed by this study's own model of layered dielectrics. Every functional's start, top and end were solved with a search for lower electronic states. This is one step at one site of one model, and another mechanism can be lower. The energies have no vibrations, tunnelling or temperature.", "known_errors": "Against 10 measured activation energies of H₂'s reaction with dangling bonds and of the H's loss, with zero-point terms, HSE06 was 0.35 eV off on average (16% of their size). That missed our marks, but beat predicting no change between like cases. The others' mean misses were: HISS 0.36 eV (17%), r²SCAN 0.39 eV (18%). At the Si and Ge of a channel, its barriers counted from H₂ in the gas were on average 0.33 eV too low (21%), and its energies to free an H atom 0.48 eV too high (18%). Some of the measured barriers count from H₂ dissolved in the oxide, which could move that first error by 0.1 eV (6%) either way. Those are all in Si, SiGe, SiC or SiO₂, and no other material's, passivant's or step's energy was checked. In 162 cases drawn at random, a wider search from another seed found a top over 0.1 eV lower in r²SCAN for 11, by up to 1.05 eV (65% of its barrier). In 124 cases, VASP's r²SCAN barrier on the same structures differed by 0.01 eV on average (0.9%).", "notes": ["In HSE06 and r²SCAN the program warned that an end may lie above its minimum, which would make the barrier from it too low.", "In r²SCAN the path dips at least 0.07 eV under its end on that side of the top, so the barrier from that dip is higher.", "In r²SCAN another route's end, with the products placed otherwise, lies 0.09 eV under this one's, so the barrier from there is that much higher."], "conventions": "The reaction energy is the end's less the start's. Each is this route's own local minimum, with the reactants or the products side by side, and their lowest form can lie well under it. Atoms keep their numbers in the clean stack, but for added ones and the site's own H, which follow those, and z runs across the layers. Each near atom is given in one periodic image, so a bond may cross the cell's edge. An IAO charge is an atom's charge in our DFT code's intrinsic atomic orbitals.", "bonds_in_HSE06": {"broken": ["Si149–H248", "H249–H250"], "formed": ["Si149–H249", "H248–H250"]}, "barrier_eV": {"HSE06": 2.6, "HISS": 2.78, "r²SCAN": 2.66, "r²SCAN+rVV10": 2.66, "RPBE": 2.59}, "reverse_barrier_eV": {"HSE06": 2.49, "HISS": 2.68, "r²SCAN": 2.51, "r²SCAN+rVV10": 2.51, "RPBE": 2.42}, "reaction_energy_eV": {"HSE06": 0.12, "HISS": 0.1, "r²SCAN": 0.15, "r²SCAN+rVV10": 0.15, "RPBE": 0.16}, "eV over the neutral passivated site alone and H₂ in the gas": {"start": {"HSE06": 0.1, "HISS": 0.07, "r²SCAN": 0.02, "r²SCAN+rVV10": -0.09, "RPBE": 0.32}, "top": {"HSE06": 2.71, "HISS": 2.85, "r²SCAN": 2.67, "r²SCAN+rVV10": 2.57, "RPBE": 2.91}, "end": {"HSE06": 0.22, "HISS": 0.17, "r²SCAN": 0.16, "r²SCAN+rVV10": 0.06, "RPBE": 0.48}}, "agreement_of_the_functionals": {"spread_of_the_barrier": "0.19 eV, or 7% of HSE06's barrier", "all_give_the_reaction_energy_one_sign": true}, "paths": {"HSE06": {"distance_along_it_angstrom": [0.0, 2.45, 4.97, 7.56, 9.54, 12.06, 13.96], "uncorrected_energy_eV": [0.0, 0.47, 2.6, 0.32, 0.07, 0.21, 0.12], "lengths_angstrom": {"Si149–H248": [1.48, 1.47, 1.69, 3.08, 4.15, 3.28, 3.51], "Si149–H249": [4.51, 2.83, 1.71, 1.46, 1.47, 1.47, 1.48], "H248–H250": [3.28, 2.24, 0.96, 0.74, 0.74, 0.74, 0.74], "H249–H250": [0.74, 0.74, 1.14, 1.84, 2.24, 2.33, 2.5]}}, "r²SCAN": {"distance_along_it_angstrom": [0.0, 2.46, 5.09, 7.84, 9.79, 12.03, 13.89], "uncorrected_energy_eV": [0.0, 0.44, 2.66, 0.29, 0.07, 0.26, 0.15], "lengths_angstrom": {"Si149–H248": [1.48, 1.47, 1.7, 3.24, 3.86, 3.33, 3.49], "Si149–H249": [4.56, 2.87, 1.7, 1.46, 1.47, 1.47, 1.47], "H248–H250": [3.32, 2.3, 0.96, 0.74, 0.74, 0.74, 0.74], "H249–H250": [0.74, 0.74, 1.13, 1.83, 2.48, 2.41, 2.52]}}}, "hydrogen's_vibrations_in_r²SCAN": {"moving_atoms_with_all_others_held": ["H248", "H249", "H250"], "harmonic_modes_per_cm": {"start": [154, 248, 286, 414, 436, 769, 834, 2228, 4422], "top": ["1112i", 423, 675, 967, 1267, 1306, 1597, 1825, 2152], "end": [236, 271, 374, 435, 490, 778, 821, 2235, 4437]}, "zero_point_energy_to_add_eV": {"barrier": {"H": 0.026, "D": 0.019}, "reverse_barrier": {"H": 0.008, "D": 0.006}, "reaction_energy": {"H": 0.018, "D": 0.013}}}, "rates": {"about": "Estimates as (kT/h) exp(−barrier/kT), with any zero-point term above, and with no entropy or tunnelling. They are for atoms that already lie as at that end, so the supply of a reactant isn't in them. A barrier under 0.15 eV has none, nor has a path with no top between its ends, or an end that is held or that lies over a dip. The isotope ratio is from the harmonic partition functions of the modes above. An error of 0.1 eV is a factor of 18 at 125 °C, and of 6 at 400 °C.", "forward at 125 °C": {"log10_per_second": {"HSE06": -20.3, "HISS": -22.6, "r²SCAN": -21.1, "r²SCAN+rVV10": -21.1, "RPBE": -20.2}, "spread_in_decades": 2.4, "rate_over_that_with_D_for_every_moving_H": 1.8}, "forward at 400 °C": {"log10_per_second": {"HSE06": -6.5, "HISS": -7.9, "r²SCAN": -7.0, "r²SCAN+rVV10": -7.0, "RPBE": -6.4}, "spread_in_decades": 1.5, "rate_over_that_with_D_for_every_moving_H": 1.9}, "reverse at 125 °C": {"log10_per_second": {"HSE06": -18.7, "HISS": -21.1, "r²SCAN": -19.0, "r²SCAN+rVV10": -19.0, "RPBE": -17.8}, "spread_in_decades": 3.3, "rate_over_that_with_D_for_every_moving_H": 1.9}, "reverse at 400 °C": {"log10_per_second": {"HSE06": -5.6, "HISS": -7.0, "r²SCAN": -5.7, "r²SCAN+rVV10": -5.7, "RPBE": -5.0}, "spread_in_decades": 2.0, "rate_over_that_with_D_for_every_moving_H": 2.0}}, "electrons_in_HSE06": {"gap of 4H-SiC, eV": 3.13, "start": {"iao_charges": {"H248": -0.09, "H249": 0.01, "H250": -0.01, "Si149": 0.92}}, "top": {"iao_charges": {"H248": -0.03, "H249": -0.23, "H250": 0.18, "Si149": 1.06}, "localised orbitals over the valence edge of 4H-SiC": [{"eV": -0.04, "spin": "both", "filling": 1.0, "largest_shares": {"C156": 0.17, "H249": 0.12, "H248": 0.07, "O206": 0.06}}]}, "end": {"iao_charges": {"H248": 0.0, "H249": -0.09, "H250": -0.01, "Si149": 0.92}}}, "ends_in_HSE06": {"start": [{"atom": "H248", "bonds_angstrom": {"Si149": 1.476}}, {"atom": "H249", "bonds_angstrom": {"H250": 0.743}}, {"atom": "H250", "bonds_angstrom": {"H249": 0.743}}, {"atom": "Si149", "bonds_angstrom": {"H248": 1.476, "C136": 1.824, "C156": 1.875, "C150": 1.916}, "bond_angles_degrees": [102.1, 106.8, 108.4, 110.8, 113.8, 114.3]}], "end": [{"atom": "H248", "bonds_angstrom": {"H250": 0.742}}, {"atom": "H249", "bonds_angstrom": {"Si149": 1.475}}, {"atom": "H250", "bonds_angstrom": {"H248": 0.742}}, {"atom": "Si149", "bonds_angstrom": {"H249": 1.475, "C136": 1.824, "C156": 1.875, "C150": 1.915}, "bond_angles_degrees": [102.2, 106.9, 107.9, 111.2, 113.6, 114.4]}]}, "near_atoms_in_HSE06_angstrom": {"start": {"H250": [-0.81, 1.11, 2.69], "H248": [0.41, -0.33, 0.0], "H249": [-0.99, 1.79, 2.46], "Si149": [1.1, 0.18, -1.2], "O205": [-2.14, 0.03, 0.34], "C148": [-2.41, -0.37, -1.04], "C150": [1.25, 2.09, -1.04], "C136": [0.26, -0.38, -2.72], "Si129": [-1.45, 0.31, -2.57], "O241": [0.59, -3.01, 0.16], "C156": [2.89, -0.37, -1.07], "O206": [3.01, 0.28, 0.23], "O242": [-1.52, 2.66, 0.18], "Si181": [2.52, 1.87, 0.36], "C154": [1.25, -2.96, -1.15], "O218": [1.91, 2.17, 1.8], "Si135": [0.3, -2.26, -2.64], "Si155": [2.98, -2.27, -1.06], "O233": [1.54, 0.4, 3.7], "Si117": [1.2, 0.27, -4.2], "O216": [-3.54, 2.03, 1.57], "Si131": [2.13, 2.75, -2.63], "O210": [-3.46, -0.32, 2.7], "Si137": [3.86, 0.27, -2.6], "O204": [1.27, -2.05, 4.01], "O231": [-0.74, -0.44, 4.66], "O243": [3.73, -3.02, 0.19], "O223": [-1.06, 4.07, 4.21], "O219": [3.39, -3.44, 3.53]}, "top, those over 0.1 Å from the start": {"H250": [0.0, 0.0, 0.0], "H248": [0.77, -0.52, 0.23], "H249": [-0.52, 0.71, -0.72], "Si149": [1.05, 0.29, -1.23], "O205": [-2.19, -0.04, 0.4]}, "end, those over 0.1 Å from the start": {"H250": [1.75, -1.71, 1.59], "H248": [2.36, -1.3, 1.72], "H249": [0.42, -0.31, 0.0], "O204": [1.21, -2.07, 4.1]}}, "run_times": ["r²SCAN relaxation in our DFT code (247 atoms): 31 s on 16 vCPUs (AMD EPYC).", "r²SCAN single point with a search for lower states in our DFT code, 4 runs (247 to 249 atoms): 78 to 342 s each on 16 vCPUs (AMD EPYC, Intel Xeon).", "sketches of the reaction's routes from a model of springs: 6 s on 2 vCPUs (AMD EPYC).", "searches for saddles and their ends with a learned potential, and not DFT (249 atoms): 25 s on one shared H100.", "r²SCAN single point in our DFT code, 2 runs (249 atoms): 65 to 94 s each on 16 vCPUs (Intel Xeon).", "r²SCAN relaxation of a reaction's end in our DFT code, 4 runs (249 atoms): 66 to 219 s each on 16 vCPUs (AMD EPYC, Intel Xeon, Intel Xeon 6975P-C).", "search of the reaction's routes with the learned potential PET-MAD (249 atoms): 426 s on 16 vCPUs (Intel Xeon).", "r²SCAN elastic band in our DFT code (249 atoms): 867 s on 16 vCPUs (AMD EPYC).", "HSE06 relaxation in our DFT code (247 atoms): 183 s on 16 vCPUs (AMD EPYC).", "HSE06 single point with a search for lower states in our DFT code (247 atoms): 29 s on one H200.", "HSE06 relaxation of a reaction's end in our DFT code, 2 runs (249 atoms): 212 to 443 s each on 16 vCPUs (Intel Xeon).", "HSE06 elastic band in our DFT code (249 atoms): 9,053 s on 16 vCPUs (Intel Xeon).", "HSE06 single point with a search for lower states in our DFT code, 3 runs (249 atoms): 26 s each on one H100.", "HISS single point with a search for lower states in our DFT code, 3 runs (249 atoms): 41 s each on one H100.", "HISS single point with a search for lower states in our DFT code (247 atoms): 47 s on one H200.", "RPBE single point with a search for lower states in our DFT code, 4 runs (247 to 249 atoms): 61 to 142 s each on 16 vCPUs (AMD EPYC, Intel Xeon).", "r²SCAN+rVV10 single point with a search for lower states in our DFT code, 4 runs (247 to 249 atoms): 81 to 102 s each on 16 vCPUs (AMD EPYC, Intel Xeon).", "r²SCAN displacements of hydrogen in our DFT code, 3 runs (249 atoms): 385 to 635 s each on 16 vCPUs (Intel Xeon)."]}